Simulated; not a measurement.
{"step": "C2* → 2 C*", "covered_by": "Al*, 16 in the cell, or 13.8 a nm²", "face": "Al₃Sc(111)", "about": "Part of a network of reactions for the thermal atomic layer deposition of Al3Sc on itself. The slab was cut from the crystal at rev-vdW-DF2's lattice (a = 4.094 Å), and is 7.3 Å thick, with its lowest 50% of atoms held and Al and Sc outermost. In rev-vdW-DF2 it had the lowest surface energy of 9 endings of 5 low-index faces that aren't polar, each in its smallest cell, at chemical potentials midway between those of the film's equilibria with its two neighbouring solids. In rev-vdW-DF2's tests of this slab with Cl, CO and an adatom, a finer k-mesh than the energies' moved an energy of adsorption by up to 0.03 eV (2.3%), a wider cell (where the site was the same) by 0.04 eV (2.8%), and more held layers by 0.11 eV (7.6%), where the percentages are of those energies' mean size.", "method": "Plane-wave PAW DFT in our DFT code. rev-vdW-DF2 made the structures and vibrations, from starts that learned potentials proposed, and r²SCAN+rVV10, optB88-vdW and RPBE are single points on those structures. optB88-vdW is close kin to rev-vdW-DF2, so their agreement shows little. RPBE has no dispersion, so it binds large fragments too weakly, to the slab and to each other. A star marks what is adsorbed. Energies are electronic, with no zero-point energy unless they say so. PET-MAD ran with D3 dispersion. The slab is Al48Sc16, with its lowest 32 atoms held, in a cell of 1.16 nm² by 22.5 Å, with a dipole correction. Its k-mesh is 2×2 shifted for structures and 3×3 shifted for energies, which are extrapolated from a Gaussian smearing of 0.2 eV. Each energy had a search for lower electronic states. rev-vdW-DF2's also tested for a magnet, and the other methods have spin only where it found one. In a bond or a structure the slab's atoms are marked (s) and the layer's (l), and z is from the slab's highest atom under the layer alone. Atoms count as bonded within 1.22 times the sum of their covalent radii plus 0.1 Å, and hollows of different stacking aren't told apart. Wavenumbers are with the slab held still, so by the reduced mass the stretch of a bond to one of its atoms is too low, by up to about half where that atom is much the lighter. The layer is held still too, so the stretch of a heavy atom's bond to one of its light atoms can be several times too low. The layer serves as the surface. Its atoms stay near their places in the lowest arrangement found in which all touch the slab, and none of the slab's moves by over about 1.8 Å. Each energy is taken against that layer alone. Whatever the equation names is added to the whole layer. Whether such a layer would form, or last at a process's temperature, isn't tested here. Each reactant and product is at its lowest found, in a cell of its own with the whole layer.", "the_layer_alone_in_rev-vdW-DF2": {"copies_by_their_bonds": {"Al to 2 Al and 1 Sc": 12, "Al to 3 Al": 4}, "contacts_of_bonding_length_between_copies": {"Al–Al": 48}}, "search": "The learned potential PET-MAD began 18 scans and 40 guesses with the bonds half made, and refined the lowest. DFT tried 1 of its lowest paths, and a lower one may exist. Moves between sites are taken to be faster than the step.", "known_errors": ["Against 15 barriers of small molecules on Ru, Rh, Ir and NiAl, derived from measurements (three are those of functionals that match molecular beams, one of them RPBE), the mean absolute error was 0.41 eV (46% of the mean size) in rev-vdW-DF2, 0.50 (55%) in r²SCAN+rVV10, 0.35 (39%) in optB88-vdW and 0.16 (18%) in RPBE. On average rev-vdW-DF2 put the 7 from the gas 0.56 eV (77%) too low, the 5 splittings on the surface 0.29 eV (31%) too low and the 3 recombinations 0.28 eV (22%) too high. In rev-vdW-DF2, 29 differences between them of over 0.2 eV (0.87 on average) were 58% off, and 86% had the right sign. So rev-vdW-DF2 missed our pass mark (0.2 eV and 25%, with differences under 50% off and 85% right in sign). RPBE met it. Trends between faces are barely tested. No measured case had a halogen, a precursor or a large ligand, or was on Mo or a silicide.", "No measured case had B, Si, P, a bare cluster or a C–C scission, and the error in an energy of formation grows with each atom.", "That check is of clean faces. Among spectators only two values were checked, water's binding among O on Ru and CO's barrier to burning among O on Rh (with 0.44 of a layer, against the measured 0.5), and the mean absolute error was 0.18 eV (20% of the mean size) in rev-vdW-DF2, 0.33 (37%) in r²SCAN+rVV10, 0.18 (21%) in optB88-vdW and 0.27 (30%) in RPBE. These are too few for a pass.", "A lower arrangement may exist. A fragment that is no step's reactant has seldom had such a start.", "Of 161 random states and tops on covered faces, a search twice as long from another seed found one lower by over 0.1 eV for 29 (18%), by 1.12 eV at most, and only a higher one for 25. It found one for 1 of the 2 that had none.", "In 14 random cases with no spin in the narrower cells, VASP's r²SCAN+rVV10 gave the saddles' heights over their two ends within 0.008 eV of this program's on average (1.0% of their mean size), and 0.04 eV at worst."], "outcome": "The top is a saddle that was converged on DFT's forces, with a negative curvature along its mode. DFT relaxations from its two sides gave the structures before and after it. Those could stop at 0.05 eV/Å, so either may be a shelf and no true minimum.", "top_above_the_reactants_eV": {"covered": {"rev-vdW-DF2": 0.36, "r²SCAN+rVV10": 0.31, "optB88-vdW": 0.32, "RPBE": 0.33, "range": "0.05 eV, 15% of their mean size (0.05 eV without RPBE)"}, "clean": {"rev-vdW-DF2": 1.31, "r²SCAN+rVV10": 1.42, "optB88-vdW": 1.29, "RPBE": 1.43}}, "top_above_the_products_eV": {"covered": {"rev-vdW-DF2": 1.32, "r²SCAN+rVV10": 1.53, "optB88-vdW": 1.42, "RPBE": 1.31, "range": "0.22 eV, 16% of their mean size (0.21 eV without RPBE)"}, "clean": {"rev-vdW-DF2": 1.85, "r²SCAN+rVV10": 1.87, "optB88-vdW": 1.85, "RPBE": 1.69}}, "reaction_energy_eV": {"covered": {"rev-vdW-DF2": -0.96, "r²SCAN+rVV10": -1.22, "optB88-vdW": -1.1, "RPBE": -0.98, "range": "0.26 eV, 24% of their mean size (0.26 eV without RPBE)", "signs": "agree"}, "clean": {"rev-vdW-DF2": -0.54, "r²SCAN+rVV10": -0.44, "optB88-vdW": -0.56, "RPBE": -0.26}}, "rise_of_the_top_from_the_clean_face_eV": {"rev-vdW-DF2": -0.53, "r²SCAN+rVV10": -0.59, "optB88-vdW": -0.55, "RPBE": -0.47, "range": "0.12 eV, 22% of their mean size (0.06 eV without RPBE)", "signs": "agree"}, "rates": {"about": "By transition-state theory, at kT/h over the highest in free energy of the top and the two sides, with no tunnelling, diffusion or count of equivalent paths. Where two fragments meet, a constant is per site, and is to be multiplied by both coverages. The adsorbate's atoms vibrate harmonically on a rigid slab, with imaginary modes and those under 50 cm⁻¹ raised to that, which understates the entropy of what is loosely bound. They leave out the layer's own vibrations and the entropy of its arrangements.", "°C": [200, 300, 400], "forward": {"rev-vdW-DF2_zero_point_change_to_the_top_eV": -0.04, "rev-vdW-DF2_prefactor_over_the_top_at_300_°C_per_s": "8.4e+12", "log10_rate_constant_per_s": {"rev-vdW-DF2": [9.5, 10.1, 10.6], "r²SCAN+rVV10": [9.9, 10.5, 10.9], "optB88-vdW": [9.9, 10.4, 10.9], "RPBE": [9.8, 10.4, 10.8], "range": [0.4, 0.4, 0.3], "range_without_RPBE": [0.4, 0.4, 0.3]}}, "backward": {"rev-vdW-DF2_zero_point_change_to_the_top_eV": -0.05, "rev-vdW-DF2_prefactor_over_the_top_at_300_°C_per_s": "8.7e+12", "log10_rate_constant_per_s": {"rev-vdW-DF2": [-0.7, 1.7, 3.4], "r²SCAN+rVV10": [-2.9, -0.1, 1.9], "optB88-vdW": [-1.8, 0.8, 2.7], "RPBE": [-0.5, 1.9, 3.5], "range": [2.4, 2.0, 1.6], "range_without_RPBE": [2.2, 1.8, 1.5]}}}, "in_rev-vdW-DF2": {"apart": {"C2*": "C to 3 Al and 1 Sc; C to 5 Al and 1 Sc", "C*": "C to 3 Al and 1 Sc"}, "along_the_path": {"before": {"eV_against_the_top_on_the_structures_mesh": -0.34, "parting_C1–C2_Å": 1.55, "bonded": "C to 3 Al and 1 Sc; C to 5 Al and 1 Sc"}, "top": {"eV_against_the_top_on_the_structures_mesh": 0.0, "parting_C1–C2_Å": 2.1, "bonded": "C to 3 Al and 1 Sc; C to 5 Al and 1 Sc"}, "after": {"eV_against_the_top_on_the_structures_mesh": -0.59, "parting_C1–C2_Å": 2.81, "bonded": "C to 3 Al and 1 Sc; C to 5 Al and 1 Sc"}}, "at_the_top": {"bonds_to_the_slab_Å": {"C1–Al(l)": [1.93, 1.93, 2.01], "C1–Sc(s)": [2.54], "C2–Al(l)": [2.02, 2.3, 2.31], "C2–Al(s)": [2.09, 2.09], "C2–Sc(s)": [2.25]}, "bader_charge_e": -4.65, "bader_charges_e": {"C1": -2.16, "C2": -2.49}, "work_function_eV": {"the_layer_alone": 4.29, "with_it": 4.27}, "wavenumbers_cm-1": "244i 261 425 479 552 704", "structure_Å": "C1 0.00 0.00 2.53; C2 1.46 -0.84 1.28; Sc(s) -0.14 0.08 -0.01; Al(l) -1.73 1.00 2.29; Al(l) 1.54 1.16 2.43; Al(l) -0.22 -1.91 2.43; Al(s) 2.76 0.16 -0.01; Al(s) 1.24 -2.47 -0.01; Al(l) 2.87 -1.64 2.49"}}, "doubts": ["Some of these results are doubtful; see the notes after them."], "notes_on_the_results": {"doubts": ["C2* on the clean face moves an atom of the slab by 0.87 Å, so it doesn't simply lie on the face as that was cut.", "C* on the clean face has an atom of C sunk below the slab's outer ones, and lies 0.60 eV in rev-vdW-DF2 under its lowest pose without that. Sites under a face weren't sought, so another face's or fragment's may have been missed."]}, "run_times": ["a search for a fragment's layers with the learned potential PET-MAD (84 atoms): 1,716 s on 16 vCPUs (AMD EPYC).", "anneals by molecular dynamics, and relaxations with a learned potential, and not DFT (80 atoms): 52 s on one shared H100.", "relaxations with a learned potential, and not DFT (80 atoms): 1 s on one shared H100.", "rev-vdW-DF2 relaxation of a slab in our DFT code, 4 runs (80 atoms): 39 to 53 s each on 16 vCPUs (AMD EPYC, Intel Xeon).", "rev-vdW-DF2 single point on a slab in our DFT code, with a search for lower electronic states, 4 runs (80 to 82 atoms): 34 to 259 s each on 16 vCPUs (AMD EPYC, Intel Xeon).", "a search for a fragment's poses with the learned potential PET-MAD (82 atoms): 178 s on 16 vCPUs (AMD EPYC).", "a search for a step's saddles with the learned potential PET-MAD (82 atoms): 939 s on 16 vCPUs (AMD EPYC).", "rev-vdW-DF2 search for a saddle and its ends in our DFT code, with the learned potential PET-MAD choosing the steps (82 atoms): 544 s on 16 vCPUs (Intel Xeon).", "r²SCAN+rVV10 single point on a slab in our DFT code, with a search for lower electronic states, 2 runs (80 to 82 atoms): 81 to 152 s each on 16 vCPUs (AMD EPYC, Intel Xeon).", "optB88-vdW single point on a slab in our DFT code, with a search for lower electronic states, 2 runs (80 to 82 atoms): 29 to 136 s each on 16 vCPUs (AMD EPYC, Intel Xeon).", "RPBE single point on a slab in our DFT code, with a search for lower electronic states, 2 runs (80 to 82 atoms): 33 to 69 s each on 16 vCPUs (AMD EPYC, Intel Xeon).", "rev-vdW-DF2 force constants of an adsorbate by finite differences in our DFT code (82 atoms): 199 s on 16 vCPUs (Intel Xeon)."]}